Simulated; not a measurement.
{"formula": "Rh7Pd", "space_group": "Fm-3m", "property": "relaxed structure and formation energy", "method": {"name": "r²SCAN", "program": "dft", "known_error": "On alloys and other crystals with few anions or none in our tests, it missed measured formation enthalpies by 0.05 eV per atom and volumes by 1.5% on average. Its competing phases and elements may have used any of our builds. Put on one zero, their energies agreed within 0.13 meV per atom in nine of ten, but about one magnetic run in fifty ended in another state."}, "notes": ["A learned potential took the relaxation's first steps, and DFT finished it. No distortion of lower symmetry was looked for, except any that an order of spins or orbitals brings, so the crystal may be unstable against one.", "The hull is built from a list of measured and predicted phases of these elements, in the same method. Most of those were relaxed by a learned potential and then loosely by DFT, which in a few left the potential's cell as it was.", "In our tests the cohesive energies of 22 transition metals missed by 0.4 eV per atom on average, and a compound carries its elements' errors in proportion.", "The states at the Fermi level are averaged over about 0.1 eV.", "A label such as Rh1 counts that element's sites, in the structure's order.", "The formation energy is relative to fcc Rh and fcc Pd (ferromagnetic in r²SCAN, unlike the real metal; the moments lower that metal by about 10 meV per Pd atom).", "Our list of phases has no other structure of this formula, so none was compared."], "structure": {"cell": {"a": 7.626}, "sites": [["Rh", "4a", 0, 0, 0], ["Rh", "24d", 0, 0.25, 0.25], ["Pd", "4b", 0.5, 0.5, 0.5]], "relaxed_in": "r²SCAN", "before_relaxation": {"source": "a calculated one from the Open Quantum Materials Database", "space_group": "Fm-3m", "cell": {"a": 7.704}, "sites": [["Rh", "4a", 0, 0, 0], ["Rh", "24d", 0, 0.25, 0.25], ["Pd", "4b", 0.5, 0.5, 0.5]]}}, "values": {"formation_energy_eV_per_atom": 0.055, "energy_above_hull_meV_per_atom": 55, "cohesive_energy_eV_per_atom": 5.22, "band_gap_eV": 0.0, "states_at_fermi_level_per_eV_per_atom": 1.48, "unenhanced_sommerfeld_coefficient_mJ_per_K2_per_mol_of_atoms": 3.5, "density_g_per_cm3": 12.38, "volume_Å3_per_atom": 13.86, "magnetic_order": "none", "dimensions_of_bonding": 3, "is_polar": false, "nearest_neighbours_Å": {"Rh–Pd": 2.7, "Rh–Rh": 2.7}, "neighbours": {"Rh1": "12 Rh at 2.70 Å [cuboctahedron]", "Rh2": "10 Rh at 2.70 Å and 2 Pd at 2.70 Å [cuboctahedron]", "Pd": "12 Rh at 2.70 Å [cuboctahedron]"}, "lowest_mixture_of_other_formulas": [{"formula": "Rh", "share_of_atoms": 0.875}, {"formula": "Pd", "share_of_atoms": 0.125}], "energy_above_that_mixture_meV_per_atom": 55}, "notes_on_the_results": {"notes": ["No lower state came from starting with parallel or opposed spins. The first, coarse run had moments, which died in the relaxation."]}, "run_times": {"relaxation_and_ground_state": ["The learned potential PET-MAD, first guess at the structure, which DFT may not use (8 atoms): 12 s on 4 vCPUs (Intel Xeon).", "r²SCAN single point, 11 runs (8 atoms): from 4 s (7×7×7 k-mesh, light settings) to 26 s (7×7×7 k-mesh, spin-polarised, light settings) on 4 vCPUs, summing to 2.0 min.", "r²SCAN relaxation, 2 runs (8 atoms, 7×7×7 k-mesh, spin-polarised, 4 steps): 10 to 15 s each on 4 vCPUs (AMD EPYC).", "r²SCAN single point with band energies (8 atoms, 432 k-points, bands at 72 k-points): 10 s on 4 vCPUs (Intel Xeon 6975P-C).", "Together these used 11 vCPU-minutes."]}}